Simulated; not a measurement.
{"formula": "GaCr5Se8", "space_group": "F-43m", "property": "magnetic ground state among collinear orders", "method": {"name": "r²SCAN", "program": "dft", "known_error": "On metals of V to Ni other than oxides and halides in our tests, it told rightly whether a magnet has a net moment or is an antiferromagnet in 82 of 96, made strong magnets' net moments 14% too large on average, and gave moments to 13 of 22 that have no magnetic order. Its competing phases and elements may have used one too. Put on one zero, their energies agreed within 0.13 meV per atom in nine of ten, but about one magnetic run in fifty ended in another state."}, "notes": ["The moments are spins alone, and a site's is that within a sphere whose radius is about 0.4 of its atom's shortest bond.", "A label such as Cr1 counts that element's sites, in the structure's order.", "The polarisation is averaged over about 0.1 eV.", "Moments that are too large can reverse the polarisation's sign, as they do in iron.", "In our tests r²SCAN made most magnetic metals' net moments too large, a few by over half. A weak moment can be several times too large, and even a large one may not be real.", "Without a U, r²SCAN can turn an insulating sulfide or selenide with moments into a metal, as r²SCAN did GaV₄S₈ in our tests, though most such metals had no gap in HSE06 either.", "r²SCAN's large moments on Cr made several metals' volumes over 5% too large in our tests."], "caution": "Some of these results are doubtful; see the notes after them.", "structure": {"cell": {"a": 10.612}, "sites": [["Ga", "4a", 0, 0, 0], ["Cr", "4c", 0.25, 0.25, 0.25], ["Cr", "16e", 0.6218, 0.6218, 0.6218], ["Se", "16e", 0.385, 0.385, 0.385], ["Se", "16e", 0.8664, 0.8664, 0.8664]], "relaxed_in": "r²SCAN", "starting_structure": "a calculated one from the Alexandria database"}, "values": {"magnetic_order": "ferromagnetic", "kind_of_order_is_decided_in_this_method": true, "net_moment_μB_per_formula_unit": 16.96, "magnetisation_T": 0.66, "site_moments_μB": {"Ga": 0.04, "Cr1": 3.55, "Cr2": 3.09, "Se1": -0.15, "Se2": -0.07}, "list_of_orders": [{"order": "parallel spins", "energy_meV_per_magnetic_atom": 0}, {"order": "spins opposed in none of the Cr2–Cr2 pairs at 3.66 Å, half at 3.85 Å and half at 6.50 Å", "energy_meV_per_magnetic_atom": 36}, {"order": "spins opposed in 2/3 of the Cr2–Cr2 pairs at 3.66 Å, none at 3.85 Å and 2/3 at 6.50 Å", "energy_meV_per_magnetic_atom": 75}, {"order": "spins opposed in half of the Cr2–Cr2 pairs at 3.66 Å, half at 3.85 Å and half at 6.50 Å", "energy_meV_per_magnetic_atom": 83}]}, "ground_state": {"method": "r²SCAN", "program": "dft", "energy_above_hull_meV_per_atom": 6}, "notes_on_the_results": {"notes": ["By their coarse meshes of k-points, the list's energies can be several meV off.", "This is the lowest state found from nine collinear starts. The list's distances and energies, per Cr, are from rougher runs with fewer k-points, on the structure relaxed from parallel spins. With the two compared states relaxed and with the full k-points, the best other state lies 32 meV per Cr higher. The list leaves out further states, from +104 up.", "The majority spin has a gap of 0.38 eV, with the Fermi level within 0.05 eV of its lower edge."]}}